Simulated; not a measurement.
{"formula": "RbGeI2Br", "space_group": "Cm", "property": "orbital make-up of the electronic states", "method": {"name": "r²SCAN+rVV10, with Löwdin's projections of the states", "program": "our DFT code", "known_error": "In our tests on 61 crystals, our DFT code and VASP agreed within 0.05 eV on a centre and 1 point on a share nine times in ten, but another choice of orbitals often changes a share by 10 to 60% of itself, and typically moves a centre by 0.1 eV, or by 0.3 for an early metal's d and 0.7 for a metal's p."}, "notes": ["Our DFT code projects the states on free atoms' orbitals, made orthogonal by Löwdin's method, and our own script averages over energy, so counts and shares are approximate.", "A shell's centre is the mean energy of the middle 80% of its filled states, over all its element's atoms, and its marks are the means around their 10% and 90% points. Its count includes its share of the bonds, so a formally empty shell has one too.", "Energies are from the valence-band top, and states are counted down to −17 eV. A shell may have gaps between its marks, so its centre is a mean and needn't be a level. Weight in a distant band can pull a mark far out, and the centre too.", "The shares of the highest filled and the lowest empty state are means over any states that are degenerate with them. Those within 0.3 eV can differ, since a flatter band nearby can outweigh that state.", "The rest of the states lies in shells that aren't named, such as most elements' outer s, or in no orbital, as between the atoms. Most metals' empty p shells aren't projected on, so their neighbours' counts and shares take in part of that weight.", "These states are calculated without spin–orbit coupling, which would split Br 4p, I 5p and Rb 4p."], "caution": "Some of these results are doubtful; see the notes after them.", "values": {"filled_shells": {"Rb 4p": {"electrons_per_atom": 6.0, "centre_eV": -11.8, "lower_mark_eV": -11.8, "upper_mark_eV": -11.8}, "Ge 4s": {"electrons_per_atom": 1.9, "centre_eV": -7.48, "lower_mark_eV": -11.6, "upper_mark_eV": -1.5}, "Ge 4p": {"electrons_per_atom": 1.9, "centre_eV": null, "lower_mark_eV": null, "upper_mark_eV": -2.0}, "I 5p": {"electrons_per_atom": 5.3, "centre_eV": -2.83, "lower_mark_eV": -4.8, "upper_mark_eV": -1.8}, "Br 4p": {"electrons_per_atom": 5.4, "centre_eV": -3.41, "lower_mark_eV": -5.5, "upper_mark_eV": -2.2}}, "shares_within_0.3_eV_of_the_valence_band_top_percent": {"I 5p": 42, "Ge 4s": 32, "Br 4p": 13, "Ge 4p": 10, "the rest": 2}, "shares_within_0.3_eV_of_the_conduction_band_bottom_percent": {"Ge 4p": 75, "I 5p": 7, "Br 4p": 3, "Ge 4s": 1, "the rest": 14}, "shares_of_the_highest_filled_state_percent": {"I 5p": 46, "Ge 4s": 36, "Br 4p": 15, "Ge 4p": 2, "the rest": 1}, "shares_of_the_lowest_empty_state_percent": {"Ge 4p": 81, "I 5p": 3, "Br 4p": 2, "the rest": 14}}, "structure": {"cell": {"a": 8.396, "b": 8.285, "c": 5.557, "beta": 91.72}, "sites": [["Rb", "2a", 0, 0, 0], ["Ge", "2a", 0.514, 0, 0.4628], ["I", "4b", 0.2396, 0.2512, 0.5065], ["Br", "2a", 0.4918, 0, 0.0143]], "relaxed_in": "r²SCAN+rVV10", "starting_structure": "a calculated one, made by putting other elements into a structure from the Materials Project or the Crystallography Open Database and relaxing it with the learned potential PET-OMat"}, "ground_state": {"method": "r²SCAN+rVV10", "program": "our DFT code", "energy_above_hull_meV_per_atom": 31, "magnetic_order": "none"}, "notes_on_the_results": {"notes": ["Part of Ge 4p lies far down, among the s bands, which pull its lower mark down to −13.7 eV, and can pull its centre too, which comes out at −5.15 eV, so neither is given as a value.", "The highest energy at which Rb 4p holds most of the states is −11.73 eV, and the next band begins 2.00 eV above that.", "At the valence-band top the band is so light that few k-points lie near it, so the shares within 0.3 eV of it may be off by 10 points.", "The remaining notes are on the crystal's structure and ground state.", "The crystal's relaxation moved far from the starting structure.", "At its size, the gap in r²SCAN+rVV10 is typically 20 to 40% too narrow, by our tests, and can be under half the real one."]}, "run_times": {"this_property": ["Our DFT code, r²SCAN+rVV10 single point with density of states (5 atoms, 5×5×5 k-mesh, 10×10×10 k-mesh for the density of states): 39 s on 16 vCPUs (Intel Xeon)."]}}